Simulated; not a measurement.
{"formula": "Ca2Ir3Sn", "space_group": "R-3m", "property": "plasma frequency and Fermi velocity", "method": {"name": "r²SCAN", "program": "The DFT code and BoltzTraP2 26.3.1", "known_error": "In our tests on 28 metals, its plasma frequencies missed the measured ones by 13% in the median and were mostly too high, most of all in the magnets Fe and FeSn, at 1.7 and 2.6 times the measured."}, "notes": ["BoltzTraP2 interpolated the bands from 1313 irreducible k-points. The sums over the Fermi surface are at 300 K, without spin–orbit coupling. The plasma frequency is Drude's, unscreened. All electrons are taken to have one mean free path λ, which isn't calculated. Correlations that make electrons heavier are left out."], "caution": "The crystal's structure or ground state is in some doubt; see the notes after the results.", "structure": {"cell": {"a": 5.559, "c": 12.875}, "sites": [["Ca", "6c", 0, 0, 0.3774], ["Ir", "9d", 0.5, 0, 0.5], ["Sn", "3a", 0, 0, 0]], "relaxed_in": "r²SCAN", "starting_structure": "a calculated one from the Alexandria database"}, "values": {"plasma_frequency_eV": 3.42, "rms_fermi_velocity_1e5_m_per_s": 3.56, "resistivity_times_mean_free_path_1e-16_ohm_m2": 16.2, "lowest_plasma_frequency_eV": 3.2, "highest_plasma_frequency_eV": 3.83, "resistivity_times_mean_free_path_along_best_axis_1e-16_ohm_m2": 15.0, "resistivity_times_mean_free_path_along_worst_axis_1e-16_ohm_m2": 16.9}, "ground_state": {"method": "r²SCAN", "program": "dft", "energy_above_hull_meV_per_atom": 75, "magnetic_order": "none"}, "notes_on_the_results": {"notes": ["The plasma frequency is 3.20 eV in the ab plane and 3.83 along c, with a root mean square of 3.42. On their own k-mesh, these sums have 0.68 states per eV and atom at the Fermi level.", "The resistivity times λ is 16.9 × 10⁻¹⁶ Ω m² in the ab plane and 15.0 along c, with a harmonic mean of 16.2.", "The remaining notes are on the crystal's structure and ground state.", "Spin–orbit coupling takes the ground state's density of states at the Fermi level from 0.70 to 0.93 per eV per atom. So large a change may come from a sharp peak, and is then unreliable."]}, "run_times": {"this_property": ["r²SCAN single point with band energies, 2 runs (6 atoms, 432 k-points): 13 s (bands at 77 k-points) and 21 s (bands at 189 k-points) on 4 vCPUs (Intel Xeon).", "r²SCAN single point with band energies, 5 runs (6 atoms, 432 k-points): from 10 s to 18 s (both of those: bands at 320 k-points) on 16 vCPUs (Intel Xeon), summing to 68 s.", "BoltzTraP2, band interpolation and Boltzmann transport, 4 runs (6 atoms, 6 bands): from 4 s (77 irreducible k-points) to 13 s (1,313 irreducible k-points) on 4 vCPUs (AMD EPYC), summing to 26 s.", "Together these used 22 vCPU-minutes."]}}